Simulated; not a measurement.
{"material": "amorphous Al₀.₈Nb₀.₂O₁.₇ on Si", "family": "amorphous insulators on silicon, germanium and other cubic channels", "design": {"channel": "Si", "host": "Al", "guest": "Nb", "share": 0.2, "nitrogen": 0}, "what": "one periodic stack of amorphous Al₀.₈Nb₀.₂O₁.₇ and Si(001), with two interfaces", "formula": "Al40Nb10O101Si88", "method": "A stack is periodic, with two abrupt interfaces on Si(001), and has no native oxide, interlayer, hydrogen or fixed charge. The insulator has just enough extra anions to take the electrons of the faces' cut bonds. The insulator was melted and quenched between the faces by the learned potential PET-MAD, with every mass set to 25 u, under restraints that keep the channel whole, its back bonds free of anions, the anions apart and the film unpolarised. Then r²SCAN relaxed it for up to about eight steps at one k-point, with the channel's inner planes held, and lined up the two sides by the potentials at their atoms. The insulator's edges are medians over 6 cells of the glass alone, which PET-MAD quenched and r²SCAN relaxed. They are from PBE0 with 1/ε∞ of exact exchange, in one snapshot of PET-MAD's zero-point and 300 K vibrations. The channel's edges are HSE06's at r²SCAN's lattice, with the valence edge raised as spin–orbit coupling raises r²SCAN's. The code is our DFT code, but for the channel's lattice and spin–orbit shift and the glass's ε∞, which are VASP's.", "check_against_measurements": {"summary": "This method failed its check, against internal photoemission from one group on 12 channels and photoemission from seven groups on silicon. Between channels, a change in the insulator's conduction edge over the channel's valence edge was 0.68 eV off (root mean square), where 0.5 was allowed and predicting no change gives 0.70. A change of insulator was 0.69 eV off for electrons, against 0.64, and 0.87 for holes, against 0.92. Without silica, both were about twice as far off as predicting no change. Against internal photoemission, the conduction edges of insulators other than silica lay 0.5 eV too low on silicon, on average, and 0.5 eV too high on germanium. Barriers for holes were 0.7 eV too high on average, and Al₂O₃'s and HfO₂'s on silicon 0.9 to 2.3 eV too high. Nine of the alloy channels weren't compared, SiGe among them. The channel's gap, which the barrier for electrons subtracts, is unchecked, as are the density, the permittivity and the bonds.", "properties": {}}, "caveats": ["The potential feels no long-range field, and it sets where the ions near the interface end up, and so the interface's dipole. Melting eight pairs again in r²SCAN moved their mean barriers by up to 0.7 eV, and the standard errors leave that out.", "A stack has a gap if r²SCAN gives it over 0.3 eV at its one k-point. The others are averaged in, and the mean is unsound if they are the majority.", "By our own rule, a cell is partly crystallised if its cations' strongest Bragg peak is over half a perfect crystal's. Glassy ones have 0.15 to 0.4 of it, and some lie between.", "The hybrid's gaps of these glasses can miss those of real films by about 2 eV either way. Silica's is 9.9 eV against a measured 8.9 (Afanas'ev and Stesmans, 2000)."], "why_null": "On silicon, melts by this potential put the conduction edges of Al₂O₃, AlN and ZrO₂ 0.9 to 1.7 eV below those from internal photoemission, so such melts' barriers are left null where the cations are mostly Al or mostly Zr.", "against_photoemission": "This very pair wasn't compared. In the check's Al₂O₃ on Si, the insulator's conduction edge over the channel's valence edge is 1.37 eV below the median of 4 series of measurements (whose values span 0.6 eV), and the barrier for holes is 1.87 eV above the median of 6 series of measurements (whose values span 1.0 eV). This design may miss by another amount.", "this_stack": {"electron_barrier_ev": null, "hole_barrier_ev": null, "r2scan_gap_at_one_k_point_ev": 0.041}, "mean_of_all_stacks": {"electron_barrier_ev": null, "hole_barrier_ev": null, "percent_with_a_gap": 10.0}, "partly_crystallised": false, "strongest_bragg_peak_of_the_cations": 0.226, "mean_atom_of_the_channel_faces": {"bonds_to_insulator_anions": 2.062, "bonds_to_insulator_cations": 0.0, "bonds_along_the_face": 0.0, "share_with_under_four_bonds": 0.062}, "largest_force_left_ev_angstrom": 0.158, "quench_ps": 14.1, "structure_from_learned_potential": {"lattice_angstrom": [[10.88, 0.0, 0.0], [0.0, 10.88, 0.0], [0.0, 0.0, 31.397]], "sites_fractional": [["Si", 0.9777, 0.9951, 0.4301], ["Si", 0.2921, 0.2576, 0.4358], ["Si", 0.9874, 0.4798, 0.4297], ["Si", 0.2465, 0.8067, 0.4443], ["Si", 0.4895, 0.9724, 0.4347], ["Si", 0.7707, 0.2794, 0.4314], ["Si", 0.4839, 0.4774, 0.4333], ["Si", 0.788, 0.7672, 0.4397], ["Si", 0.1369, 0.3654, 0.3933], ["Si", 0.3903, 0.1206, 0.3894], ["Si", 0.1241, 0.8878, 0.3889], ["Si", 0.3619, 0.6329, 0.3994], ["Si", 0.6243, 0.379, 0.3876], ["Si", 0.8677, 0.1309, 0.3883], ["Si", 0.6294, 0.8596, 0.3938], ["Si", 0.881, 0.6279, 0.3903], ["Si", 0.0036, 0.2505, 0.3474], ["Si", 0.2547, 0.0056, 0.3463], ["Si", 0.0046, 0.753, 0.3468], ["Si", 0.251, 0.5035, 0.3499], ["Si", 0.5045, 0.2501, 0.3453], ["Si", 0.7444, 0.996, 0.3481], ["Si", 0.4954, 0.7436, 0.3501], ["Si", 0.752, 0.5054, 0.3465], ["Si", 0.125, 0.125, 0.3032], ["Si", 0.375, 0.375, 0.3032], ["Si", 0.125, 0.625, 0.3032], ["Si", 0.375, 0.875, 0.3032], ["Si", 0.625, 0.125, 0.3032], ["Si", 0.875, 0.375, 0.3032], ["Si", 0.625, 0.625, 0.3032], ["Si", 0.875, 0.875, 0.3032], ["Si", 0.0, 0.0, 0.2599], ["Si", 0.25, 0.25, 0.2599], ["Si", 0.0, 0.5, 0.2599], ["Si", 0.25, 0.75, 0.2599], ["Si", 0.5, 0.0, 0.2599], ["Si", 0.75, 0.25, 0.2599], ["Si", 0.5, 0.5, 0.2599], ["Si", 0.75, 0.75, 0.2599], ["Si", 0.125, 0.375, 0.2166], ["Si", 0.375, 0.125, 0.2166], ["Si", 0.125, 0.875, 0.2166], ["Si", 0.375, 0.625, 0.2166], ["Si", 0.625, 0.375, 0.2166], ["Si", 0.875, 0.125, 0.2166], ["Si", 0.625, 0.875, 0.2166], ["Si", 0.875, 0.625, 0.2166], ["Si", 0.0, 0.25, 0.1733], ["Si", 0.25, 0.0, 0.1733], ["Si", 0.0, 0.75, 0.1733], ["Si", 0.25, 0.5, 0.1733], ["Si", 0.5, 0.25, 0.1733], ["Si", 0.75, 0.0, 0.1733], ["Si", 0.5, 0.75, 0.1733], ["Si", 0.75, 0.5, 0.1733], ["Si", 0.125, 0.125, 0.1299], ["Si", 0.375, 0.375, 0.1299], ["Si", 0.125, 0.625, 0.1299], ["Si", 0.375, 0.875, 0.1299], ["Si", 0.625, 0.125, 0.1299], ["Si", 0.875, 0.375, 0.1299], ["Si", 0.625, 0.625, 0.1299], ["Si", 0.875, 0.875, 0.1299], ["Si", 0.0002, 0.9968, 0.0869], ["Si", 0.2568, 0.2465, 0.0875], ["Si", 0.0007, 0.5002, 0.0861], ["Si", 0.2498, 0.7471, 0.0852], ["Si", 0.498, 0.0008, 0.0855], ["Si", 0.7484, 0.2526, 0.0864], ["Si", 0.4982, 0.4986, 0.0876], ["Si", 0.7472, 0.7527, 0.0866], ["Si", 0.136, 0.3748, 0.0468], ["Si", 0.3783, 0.1269, 0.0401], ["Si", 0.12, 0.8682, 0.042], ["Si", 0.3723, 0.6143, 0.0434], ["Si", 0.6208, 0.378, 0.0433], ["Si", 0.8724, 0.1225, 0.0453], ["Si", 0.6196, 0.8745, 0.0421], ["Si", 0.8669, 0.6216, 0.0442], ["Si", 0.0197, 0.2364, 0.0084], ["Si", 0.2184, 0.0255, 0.0035], ["Si", 0.9665, 0.7625, 0.0007], ["Si", 0.269, 0.4731, 0.9971], ["Si", 0.5241, 0.2384, 0.9971], ["Si", 0.7423, 0.0069, 0.0005], ["Si", 0.5076, 0.7277, 0.0019], ["Si", 0.7169, 0.5261, 0.0003], ["O", 0.4322, 0.647, 0.628], ["O", 0.2494, 0.9844, 0.9541], ["O", 0.6391, 0.1325, 0.9909], ["O", 0.0658, 0.396, 0.5527], ["O", 0.4565, 0.2941, 0.6268], ["Al", 0.9497, 0.6504, 0.9012], ["Al", 0.2428, 0.2529, 0.8561], ["O", 0.4692, 0.4848, 0.6945], ["O", 0.6655, 0.6615, 0.7257], ["Al", 0.7881, 0.4413, 0.6444], ["O", 0.2682, 0.1795, 0.4784], ["O", 0.2493, 0.8586, 0.8915], ["O", 0.7851, 0.6982, 0.5835], ["Nb", 0.7254, 0.7807, 0.8487], ["O", 0.1175, 0.131, 0.9933], ["O", 0.2793, 0.7245, 0.6925], ["Al", 0.6592, 0.8044, 0.7482], ["O", 0.974, 0.3065, 0.9671], ["Al", 0.1943, 0.2235, 0.7535], ["O", 0.5124, 0.8345, 0.7716], ["O", 0.0073, 0.6529, 0.5627], ["O", 0.3952, 0.0328, 0.7246], ["O", 0.3864, 0.2153, 0.878], ["O", 0.7174, 0.1082, 0.548], ["O", 0.9852, 0.7153, 0.9522], ["O", 0.4764, 0.4397, 0.8757], ["O", 0.3635, 0.3829, 0.9706], ["Al", 0.4253, 0.7119, 0.7933], ["Al", 0.1586, 0.0574, 0.604], ["Al", 0.8047, 0.5713, 0.7212], ["Nb", 0.938, 0.6656, 0.6207], ["O", 0.5998, 0.3425, 0.5475], ["Al", 0.4828, 0.2562, 0.5703], ["O", 0.5811, 0.3702, 0.7764], ["O", 0.2586, 0.4456, 0.6354], ["Al", 0.8019, 0.1977, 0.6718], ["Al", 0.1518, 0.9881, 0.906], ["O", 0.8063, 0.1564, 0.8103], ["O", 0.7011, 0.9345, 0.7199], ["O", 0.9163, 0.9191, 0.5372], ["O", 0.5616, 0.0197, 0.4758], ["O", 0.8326, 0.787, 0.8982], ["O", 0.9335, 0.2864, 0.6577], ["O", 0.8901, 0.2371, 0.5602], ["O", 0.3848, 0.3711, 0.4484], ["Al", 0.2196, 0.0172, 0.8171], ["O", 0.2726, 0.7334, 0.7772], ["O", 0.7794, 0.2044, 0.7297], ["O", 0.8669, 0.8776, 0.9906], ["Nb", 0.9599, 0.51, 0.5328], ["O", 0.2437, 0.23, 0.6991], ["O", 0.5294, 0.248, 0.7028], ["O", 0.3716, 0.8885, 0.4513], ["Nb", 0.3315, 0.5653, 0.6673], ["O", 0.463, 0.1054, 0.5479], ["O", 0.7035, 0.4399, 0.705], ["O", 0.6162, 0.6318, 0.9868], ["Nb", 0.4147, 0.1269, 0.6758], ["O", 0.791, 0.4498, 0.525], ["Al", 0.4718, 0.9946, 0.7719], ["O", 0.7273, 0.2398, 0.4778], ["O", 0.1879, 0.0339, 0.548], ["O", 0.6231, 0.1389, 0.8727], ["Al", 0.6246, 0.2367, 0.7488], ["Al", 0.5803, 0.5089, 0.7381], ["O", 0.9633, 0.5993, 0.7418], ["O", 0.7055, 0.2949, 0.6423], ["Al", 0.4048, 0.34, 0.9158], ["O", 0.8828, 0.3771, 0.4402], ["Al", 0.8702, 0.3713, 0.9333], ["Al", 0.9131, 0.2154, 0.7702], ["O", 0.5444, 0.0408, 0.6539], ["O", 0.749, 0.0076, 0.9451], ["Nb", 0.6034, 0.6691, 0.6065], ["Al", 0.7475, 0.2709, 0.5316], ["Al", 0.0783, 0.2251, 0.68], ["O", 0.2408, 0.2738, 0.8021], ["O", 0.1835, 0.5395, 0.9625], ["O", 0.5667, 0.5146, 0.4733], ["O", 0.4299, 0.7791, 0.9622], ["O", 0.1351, 0.879, 0.8226], ["Al", 0.3703, 0.8891, 0.9298], ["Al", 0.1557, 0.7995, 0.6665], ["Nb", 0.932, 0.524, 0.8014], ["Al", 0.568, 0.3712, 0.6623], ["O", 0.0858, 0.8303, 0.7187], ["O", 0.7602, 0.853, 0.7915], ["Al", 0.7486, 0.2275, 0.8559], ["Nb", 0.1441, 0.6571, 0.7427], ["O", 0.0331, 0.0451, 0.4747], ["Al", 0.6293, 0.4927, 0.5223], ["Al", 0.5935, 0.0152, 0.5297], ["O", 0.9011, 0.4638, 0.6031], ["Al", 0.7647, 0.0215, 0.7703], ["O", 0.8027, 0.0437, 0.6527], ["O", 0.1051, 0.6072, 0.8029], ["O", 0.1654, 0.8204, 0.4882], ["O", 0.9695, 0.4816, 0.9084], ["O", 0.6459, 0.877, 0.5503], ["Al", 0.0805, 0.9394, 0.5131], ["Nb", 0.207, 0.7347, 0.8436], ["Al", 0.0565, 0.9853, 0.7355], ["O", 0.6374, 0.8043, 0.643], ["Nb", 0.582, 0.4734, 0.8325], ["O", 0.4976, 0.5751, 0.7818], ["Al", 0.2816, 0.2944, 0.6151], ["O", 0.0018, 0.977, 0.9157], ["O", 0.1431, 0.9197, 0.633], ["O", 0.9147, 0.822, 0.6442], ["O", 0.2144, 0.5213, 0.7212], ["Al", 0.3052, 0.1392, 0.5292], ["O", 0.7641, 0.4679, 0.9566], ["O", 0.6137, 0.8892, 0.8591], ["O", 0.3745, 0.7037, 0.8467], ["O", 0.5336, 0.2598, 0.9438], ["O", 0.9482, 0.3556, 0.8045], ["O", 0.8823, 0.8839, 0.4422], ["O", 0.8891, 0.6277, 0.8473], ["O", 0.1176, 0.6406, 0.8852], ["O", 0.4698, 0.0008, 0.9152], ["Al", 0.6737, 0.9468, 0.6638], ["Al", 0.7839, 0.8057, 0.5378], ["Al", 0.1332, 0.4919, 0.9133], ["O", 0.6321, 0.6363, 0.8486], ["O", 0.7749, 0.5311, 0.778], ["O", 0.6393, 0.5118, 0.6303], ["O", 0.098, 0.6599, 0.6459], ["O", 0.3875, 0.0194, 0.8198], ["O", 0.7778, 0.7236, 0.4894], ["Al", 0.9583, 0.9764, 0.6451], ["O", 0.8541, 0.5807, 0.6675], ["O", 0.9893, 0.0572, 0.5988], ["Al", 0.6592, 0.146, 0.9297], ["O", 0.3202, 0.2784, 0.5607], ["O", 0.2272, 0.3756, 0.8929], ["Al", 0.8739, 0.0712, 0.559], ["O", 0.1745, 0.0597, 0.7654], ["O", 0.6035, 0.089, 0.7743], ["Al", 0.9864, 0.3174, 0.5974], ["O", 0.1763, 0.1002, 0.8641], ["O", 0.0202, 0.537, 0.4773], ["O", 0.7164, 0.3846, 0.8482], ["O", 0.0407, 0.2572, 0.7367], ["Al", 0.8756, 0.9068, 0.934], ["O", 0.7938, 0.2424, 0.9104], ["O", 0.5716, 0.6151, 0.552], ["O", 0.926, 0.037, 0.7617], ["O", 0.1241, 0.2403, 0.6207], ["O", 0.0358, 0.0633, 0.6857], ["Al", 0.4729, 0.079, 0.868], ["O", 0.3043, 0.1147, 0.6274]]}, "structure_after_r2scan": {"lattice_angstrom": [[10.88, 0.0, 0.0], [0.0, 10.88, 0.0], [0.0, 0.0, 31.397]], "sites_fractional": [["Si", 0.9766, 0.997, 0.4286], ["Si", 0.2907, 0.2594, 0.434], ["Si", 0.9864, 0.4789, 0.4285], ["Si", 0.2469, 0.8087, 0.4425], ["Si", 0.4895, 0.9739, 0.4333], ["Si", 0.768, 0.2809, 0.4303], ["Si", 0.4813, 0.4794, 0.4321], ["Si", 0.7874, 0.7689, 0.4379], ["Si", 0.1361, 0.3657, 0.3925], ["Si", 0.39, 0.1219, 0.3888], ["Si", 0.1235, 0.8895, 0.3879], ["Si", 0.3595, 0.6351, 0.3992], ["Si", 0.6225, 0.3814, 0.387], ["Si", 0.8654, 0.1325, 0.3876], ["Si", 0.6284, 0.86, 0.393], ["Si", 0.8813, 0.6288, 0.3899], ["Si", 0.0028, 0.2507, 0.347], ["Si", 0.2552, 0.006, 0.3458], ["Si", 0.0045, 0.7535, 0.3464], ["Si", 0.2511, 0.5035, 0.3495], ["Si", 0.5047, 0.2507, 0.345], ["Si", 0.7443, 0.9956, 0.3476], ["Si", 0.4945, 0.7437, 0.3497], ["Si", 0.7524, 0.5055, 0.3462], ["Si", 0.125, 0.125, 0.3032], ["Si", 0.375, 0.375, 0.3032], ["Si", 0.125, 0.625, 0.3032], ["Si", 0.375, 0.875, 0.3032], ["Si", 0.625, 0.125, 0.3032], ["Si", 0.875, 0.375, 0.3032], ["Si", 0.625, 0.625, 0.3032], ["Si", 0.875, 0.875, 0.3032], ["Si", 0.0, 0.0, 0.2599], ["Si", 0.25, 0.25, 0.2599], ["Si", 0.0, 0.5, 0.2599], ["Si", 0.25, 0.75, 0.2599], ["Si", 0.5, 0.0, 0.2599], ["Si", 0.75, 0.25, 0.2599], ["Si", 0.5, 0.5, 0.2599], ["Si", 0.75, 0.75, 0.2599], ["Si", 0.125, 0.375, 0.2166], ["Si", 0.375, 0.125, 0.2166], ["Si", 0.125, 0.875, 0.2166], ["Si", 0.375, 0.625, 0.2166], ["Si", 0.625, 0.375, 0.2166], ["Si", 0.875, 0.125, 0.2166], ["Si", 0.625, 0.875, 0.2166], ["Si", 0.875, 0.625, 0.2166], ["Si", 0.0, 0.25, 0.1733], ["Si", 0.25, 0.0, 0.1733], ["Si", 0.0, 0.75, 0.1733], ["Si", 0.25, 0.5, 0.1733], ["Si", 0.5, 0.25, 0.1733], ["Si", 0.75, 0.0, 0.1733], ["Si", 0.5, 0.75, 0.1733], ["Si", 0.75, 0.5, 0.1733], ["Si", 0.125, 0.125, 0.1299], ["Si", 0.375, 0.375, 0.1299], ["Si", 0.125, 0.625, 0.1299], ["Si", 0.375, 0.875, 0.1299], ["Si", 0.625, 0.125, 0.1299], ["Si", 0.875, 0.375, 0.1299], ["Si", 0.625, 0.625, 0.1299], ["Si", 0.875, 0.875, 0.1299], ["Si", 0.9986, 0.9987, 0.0866], ["Si", 0.2549, 0.2487, 0.087], ["Si", 0.001, 0.5001, 0.0859], ["Si", 0.2494, 0.7481, 0.0853], ["Si", 0.4981, 0.0011, 0.0853], ["Si", 0.7481, 0.2528, 0.0862], ["Si", 0.4959, 0.5, 0.0871], ["Si", 0.7474, 0.7524, 0.0864], ["Si", 0.1334, 0.3754, 0.0451], ["Si", 0.377, 0.1277, 0.0397], ["Si", 0.12, 0.8697, 0.0418], ["Si", 0.3701, 0.617, 0.0422], ["Si", 0.6199, 0.3788, 0.0431], ["Si", 0.8719, 0.1252, 0.0441], ["Si", 0.6197, 0.875, 0.0417], ["Si", 0.8665, 0.6199, 0.0433], ["Si", 0.0189, 0.237, 0.006], ["Si", 0.2163, 0.0275, 0.0032], ["Si", 0.965, 0.7654, 0.0015], ["Si", 0.263, 0.4791, 0.9959], ["Si", 0.5263, 0.2363, 0.9973], ["Si", 0.7446, 0.0053, 0.0001], ["Si", 0.5084, 0.7287, 0.0012], ["Si", 0.7147, 0.5263, 0.9997], ["O", 0.4276, 0.6537, 0.6261], ["O", 0.2492, 0.9835, 0.9536], ["O", 0.6387, 0.1307, 0.989], ["O", 0.0645, 0.3969, 0.5526], ["O", 0.4537, 0.2982, 0.6253], ["Al", 0.9421, 0.6534, 0.9004], ["Al", 0.2376, 0.258, 0.8559], ["O", 0.4641, 0.4926, 0.6917], ["O", 0.6648, 0.6675, 0.7265], ["Al", 0.7801, 0.4515, 0.6425], ["O", 0.2657, 0.1814, 0.4767], ["O", 0.256, 0.8666, 0.8894], ["O", 0.7868, 0.7039, 0.5822], ["Nb", 0.7175, 0.7842, 0.8485], ["O", 0.1164, 0.1316, 0.9899], ["O", 0.2734, 0.7312, 0.6907], ["Al", 0.6559, 0.8112, 0.7481], ["O", 0.976, 0.3054, 0.9636], ["Al", 0.1917, 0.2265, 0.7527], ["O", 0.5079, 0.8407, 0.7706], ["O", 0.0064, 0.6542, 0.5613], ["O", 0.3923, 0.039, 0.7236], ["O", 0.3809, 0.2199, 0.8783], ["O", 0.7158, 0.11, 0.5468], ["O", 0.9742, 0.7286, 0.9506], ["O", 0.4701, 0.4419, 0.8737], ["O", 0.3564, 0.3934, 0.9674], ["Al", 0.4194, 0.7178, 0.7921], ["Al", 0.1568, 0.0616, 0.6024], ["Al", 0.8025, 0.5751, 0.7208], ["Nb", 0.9339, 0.6695, 0.6189], ["O", 0.5982, 0.3463, 0.5464], ["Al", 0.4807, 0.2592, 0.569], ["O", 0.5741, 0.3769, 0.7739], ["O", 0.254, 0.4495, 0.6325], ["Al", 0.7996, 0.205, 0.6704], ["Al", 0.1515, 0.9906, 0.906], ["O", 0.8005, 0.1618, 0.8089], ["O", 0.7001, 0.9394, 0.7192], ["O", 0.9141, 0.9222, 0.5358], ["O", 0.5624, 0.0197, 0.4745], ["O", 0.8226, 0.7879, 0.8974], ["O", 0.9336, 0.2885, 0.6562], ["O", 0.8867, 0.2405, 0.5594], ["O", 0.3832, 0.3725, 0.4471], ["Al", 0.2143, 0.022, 0.8168], ["O", 0.2679, 0.747, 0.7764], ["O", 0.7765, 0.2143, 0.728], ["O", 0.8669, 0.8834, 0.992], ["Nb", 0.9603, 0.5113, 0.5318], ["O", 0.2409, 0.2328, 0.6981], ["O", 0.5259, 0.2548, 0.7011], ["O", 0.3708, 0.8919, 0.4499], ["Nb", 0.3205, 0.5721, 0.6653], ["O", 0.4615, 0.1087, 0.5462], ["O", 0.6963, 0.4477, 0.7028], ["O", 0.6163, 0.6332, 0.9852], ["Nb", 0.413, 0.1324, 0.6746], ["O", 0.7906, 0.4529, 0.5235], ["Al", 0.467, 0.0008, 0.7712], ["O", 0.7254, 0.2413, 0.4769], ["O", 0.1866, 0.037, 0.5466], ["O", 0.6184, 0.1373, 0.8707], ["Al", 0.6214, 0.2435, 0.7471], ["Al", 0.5726, 0.5167, 0.7357], ["O", 0.9616, 0.6021, 0.7414], ["O", 0.703, 0.3024, 0.641], ["Al", 0.4042, 0.3438, 0.9159], ["O", 0.8799, 0.3787, 0.4388], ["Al", 0.8659, 0.3712, 0.9325], ["Al", 0.9097, 0.2211, 0.7692], ["O", 0.5421, 0.0443, 0.6532], ["O", 0.7509, 0.0047, 0.9443], ["Nb", 0.5927, 0.6787, 0.6049], ["Al", 0.7454, 0.2744, 0.5304], ["Al", 0.0766, 0.2274, 0.6792], ["O", 0.241, 0.2726, 0.8015], ["O", 0.1721, 0.5461, 0.9624], ["O", 0.5644, 0.5158, 0.4723], ["O", 0.4347, 0.7803, 0.9602], ["O", 0.1292, 0.8836, 0.8228], ["Al", 0.3737, 0.8945, 0.9301], ["Al", 0.1481, 0.8044, 0.6652], ["Nb", 0.9321, 0.527, 0.8009], ["Al", 0.5635, 0.3802, 0.6608], ["O", 0.0796, 0.8342, 0.7178], ["O", 0.7529, 0.8627, 0.7922], ["Al", 0.7422, 0.2292, 0.8552], ["Nb", 0.1431, 0.6615, 0.742], ["O", 0.0312, 0.0473, 0.4734], ["Al", 0.6293, 0.4968, 0.521], ["Al", 0.5917, 0.0177, 0.5284], ["O", 0.8981, 0.4678, 0.6024], ["Al", 0.7606, 0.0277, 0.7704], ["O", 0.8005, 0.0502, 0.6517], ["O", 0.104, 0.6126, 0.8021], ["O", 0.165, 0.8233, 0.4864], ["O", 0.9616, 0.4858, 0.9067], ["O", 0.6423, 0.8784, 0.5492], ["Al", 0.0794, 0.9415, 0.5114], ["Nb", 0.2027, 0.7404, 0.8438], ["Al", 0.0517, 0.9887, 0.7349], ["O", 0.6374, 0.8104, 0.6416], ["Nb", 0.5741, 0.4759, 0.8303], ["O", 0.4895, 0.5806, 0.7794], ["Al", 0.2783, 0.2988, 0.6131], ["O", 0.0011, 0.9699, 0.9128], ["O", 0.1409, 0.9259, 0.6319], ["O", 0.9165, 0.8267, 0.6432], ["O", 0.2179, 0.5258, 0.7209], ["Al", 0.3034, 0.1422, 0.5274], ["O", 0.7606, 0.4676, 0.9557], ["O", 0.5992, 0.884, 0.8596], ["O", 0.3681, 0.6999, 0.8451], ["O", 0.5295, 0.2601, 0.9437], ["O", 0.9489, 0.3577, 0.8038], ["O", 0.8809, 0.886, 0.4407], ["O", 0.8855, 0.6336, 0.8454], ["O", 0.111, 0.6471, 0.8849], ["O", 0.4731, 0.0098, 0.9167], ["Al", 0.673, 0.952, 0.6631], ["Al", 0.7817, 0.8084, 0.5363], ["Al", 0.1255, 0.4954, 0.9133], ["O", 0.6299, 0.637, 0.8447], ["O", 0.7773, 0.5275, 0.7762], ["O", 0.6336, 0.5185, 0.6276], ["O", 0.0971, 0.6637, 0.6431], ["O", 0.3833, 0.0246, 0.8194], ["O", 0.7763, 0.7261, 0.4878], ["Al", 0.9565, 0.9816, 0.644], ["O", 0.8509, 0.5857, 0.6667], ["O", 0.9868, 0.0614, 0.5973], ["Al", 0.6525, 0.139, 0.9289], ["O", 0.3187, 0.2809, 0.5589], ["O", 0.2171, 0.3819, 0.8907], ["Al", 0.8727, 0.0742, 0.5574], ["O", 0.17, 0.0625, 0.7647], ["O", 0.5992, 0.0955, 0.7722], ["Al", 0.9828, 0.3203, 0.5969], ["O", 0.1729, 0.104, 0.8639], ["O", 0.0212, 0.5345, 0.4764], ["O", 0.7068, 0.3846, 0.8457], ["O", 0.0384, 0.2603, 0.7356], ["Al", 0.8786, 0.8997, 0.9348], ["O", 0.7868, 0.243, 0.9093], ["O", 0.5742, 0.6212, 0.55], ["O", 0.9209, 0.0429, 0.7604], ["O", 0.1222, 0.2413, 0.6191], ["O", 0.0328, 0.0668, 0.685], ["Al", 0.4661, 0.084, 0.8684], ["O", 0.3037, 0.119, 0.6261]]}, "definitions": "The barrier for holes is the channel's valence edge less the insulator's, and that for electrons is the insulator's conduction edge less the channel's. By our own rule, the glass's valence edge passes over one filled level for every 20 anions, which in oxides usually puts it 0.2 to 0.7 eV under the highest, and with nitrogen can put it further. Its conduction edge passes over up to as many empty levels that are spread over fewer than ten atoms.", "run_times": ["r²SCAN and HSE06 on the channel's crystal in our DFT code (8 atoms): 26 s on 16 vCPUs (Intel Xeon).", "melt, quench and vibrations of the glass with PET-MAD, 6 runs (119 atoms): 934 to 1,156 s each on 4 vCPUs (Intel Xeon).", "r²SCAN relaxation of the glass in our DFT code, 6 runs (119 atoms): 106 to 622 s each on 16 vCPUs (AMD EPYC, Intel Xeon).", "levels of the glass in our DFT code, once with HSE06 and twice with dielectric-dependent PBE0, 6 runs (119 atoms): 239 to 442 s each on 16 vCPUs (AMD EPYC, Intel Xeon).", "melt and quench of the insulator on the channel with PET-MAD, 10 runs (239 atoms): 558 to 2,643 s each on 16 vCPUs (AMD EPYC, Intel Xeon).", "r²SCAN relaxation of the stack in our DFT code, 10 runs (239 atoms): 148 to 268 s each on 16 vCPUs (Intel Xeon)."]}